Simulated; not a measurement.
{"formula": "HfFeB2", "space_group": "Pnma", "property": "plasma frequency and Fermi velocity", "method": {"name": "r²SCAN", "program": "The DFT code and BoltzTraP2 26.3.1", "known_error": "In our tests on 28 metals, its plasma frequencies missed the measured ones by 13% in the median and were mostly too high, most of all in the magnets Fe and FeSn, at 1.7 and 2.6 times the measured."}, "notes": ["BoltzTraP2 interpolated the bands from 548 irreducible k-points. The sums over the Fermi surface are at 300 K, without spin–orbit coupling. The plasma frequency is Drude's, unscreened. All electrons are taken to have one mean free path λ, which isn't calculated. Correlations that make electrons heavier are left out.", "These are the figures of the magnetic order that is given, and can change much with that order.", "The remaining notes are on the crystal's structure and ground state.", "r²SCAN puts the magnetic metals Cr, Fe and Co too low in energy beside many of their compounds, so one that has been made can seem unstable, most of all where that element is among its competing phases.", "r²SCAN can give a metal moments that are too large, or that the real one lacks, and can choose the wrong order."], "structure": {"cell": {"a": 5.606, "b": 3.283, "c": 9.04}, "sites": [["Hf", "4c", 0.1252, 0.25, 0.1374], ["Fe", "4c", 0.1253, 0.25, 0.4427], ["B", "4c", 0.0315, 0.25, 0.6744], ["B", "4c", 0.2124, 0.25, 0.8356]], "relaxed_in": "r²SCAN", "starting_structure": "a calculated one from the Alexandria database"}, "values": {"plasma_frequency_eV": 2.62, "rms_fermi_velocity_1e5_m_per_s": 3.04, "resistivity_times_mean_free_path_1e-16_ohm_m2": 23.9, "lowest_plasma_frequency_eV": 2.53, "highest_plasma_frequency_eV": 2.72, "resistivity_times_mean_free_path_along_best_axis_1e-16_ohm_m2": 23.3, "resistivity_times_mean_free_path_along_worst_axis_1e-16_ohm_m2": 24.5, "spin_polarisation_of_current_percent": -9}, "ground_state": {"method": "r²SCAN", "program": "dft", "energy_above_hull_meV_per_atom": 159, "magnetic_order": "ferromagnetic"}, "notes_on_the_results": {"notes": ["The plasma frequency is 2.72 eV along c, 2.59 along a and 2.53 along b, with a root mean square of 2.62.", "The resistivity times λ is 23.3 × 10⁻¹⁶ Ω m² along c, 24.0 along a and 24.5 along b, with a harmonic mean of 23.9.", "The mean plasma frequency is 1.77 eV for the majority spin and 1.93 eV for the minority spin, which add in squares. In these sums the two spins have 0.11 and 0.19 states per eV and atom, with root-mean-square velocities of 3.40 and 2.81 × 10⁵ m/s. With one relaxation time, the current's spin polarisation is 9%, in favour of the minority spin."]}, "run_times": {"this_property": ["r²SCAN single point with band energies, 5 runs (16 atoms, 528 k-points, spin-polarised): from 25 s (bands at 90 k-points) to 1.7 min (bands at 320 k-points) on 16 vCPUs (Intel Xeon), summing to 5.6 min.", "BoltzTraP2, band interpolation and Boltzmann transport, 3 runs (16 atoms): from 4 s (14 bands, 90 irreducible k-points) to 5 s (15 bands, 548 irreducible k-points) on 4 vCPUs (Intel Xeon), summing to 13 s.", "Together these used 91 vCPU-minutes."]}}